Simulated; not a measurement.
{"formula": "Y2MgPdO6", "space_group": "P2_1/c", "property": "orbital make-up of the electronic states", "method": {"name": "r²SCAN, with Löwdin's projections of the states", "program": "our DFT code", "known_error": "In our tests on 61 crystals, our DFT code and VASP agreed within 0.05 eV on a centre and 1 point on a share nine times in ten, but another choice of orbitals often changes a share by 10 to 60% of itself, and typically moves a centre by 0.1 eV, or by 0.3 for an early metal's d and 0.7 for a metal's p."}, "notes": ["Our DFT code projects the states on free atoms' orbitals, made orthogonal by Löwdin's method, and our own script averages over energy, so counts and shares are approximate.", "A shell's centre is the mean energy of the middle 80% of its filled states, over all its element's atoms, and its marks are the means around their 10% and 90% points. Its count includes its share of the bonds, so a formally empty shell has one too.", "What a shell has below the lowest energy that is counted, as in the 2s bands of N, O and F, is left out, so its count can be short.", "Energies are from the valence-band top, and states are counted down to −12 eV. A shell may have gaps between its marks, so its centre is a mean and needn't be a level. Weight in a distant band can pull a mark far out, and the centre too.", "The shares of the highest filled and the lowest empty state are means over any states that are degenerate with them. Those within 0.3 eV can differ, since a flatter band nearby can outweigh that state.", "The rest of the states lies in shells that aren't named, such as most elements' outer s, or in no orbital, as between the atoms. Most metals' empty p shells aren't projected on, so their neighbours' counts and shares take in part of that weight.", "The d shell of Y is wide enough to take in part of the neighbours' states, so its weight in the filled states can be too high.", "The remaining notes are on the crystal's structure and ground state.", "In our tests on compounds of Rh, Ir, Pd, Pt or Au with oxygen or a halogen, the gap in r²SCAN was typically 30 to 50% narrower than HSE06's, which may itself be too wide."], "values": {"filled_shells": {"Y 4d": {"electrons_per_atom": 1.2, "centre_eV": -2.98, "lower_mark_eV": -5.2, "upper_mark_eV": -1.1}, "Pd 4d": {"electrons_per_atom": 7.9, "centre_eV": -3.75, "lower_mark_eV": -5.5, "upper_mark_eV": -0.5}, "O 2p": {"electrons_per_atom": 5.0, "centre_eV": -2.46, "lower_mark_eV": -5.0, "upper_mark_eV": -0.7}}, "shares_within_0.3_eV_of_the_valence_band_top_percent": {"O 2p": 67, "Pd 4d": 29, "Y 4d": 2, "the rest": 2}, "shares_within_0.3_eV_of_the_conduction_band_bottom_percent": {"O 2p": 45, "Pd 4d": 42, "Y 4d": 5, "the rest": 9}, "shares_of_the_highest_filled_state_percent": {"O 2p": 66, "Pd 4d": 30, "Y 4d": 3, "the rest": 2}, "shares_of_the_lowest_empty_state_percent": {"Pd 4d": 42, "O 2p": 41, "Y 4d": 5, "the rest": 11}}, "structure": {"cell": {"a": 5.297, "b": 5.638, "c": 9.262, "beta": 124.62}, "sites": [["Y", "4e", 0.2697, 0.0723, 0.7491], ["Mg", "2a", 0, 0, 0], ["Pd", "2d", 0.5, 0, 0.5], ["O", "4e", 0.1364, 0.044, 0.2532], ["O", "4e", 0.2502, 0.6927, 0.0576], ["O", "4e", 0.3743, 0.1991, 0.06]], "relaxed_in": "r²SCAN", "starting_structure": "a calculated one from the Alexandria database"}, "ground_state": {"method": "r²SCAN", "program": "our DFT code", "energy_above_hull_meV_per_atom": 10, "magnetic_order": "none"}, "run_times": {"this_property": ["Our DFT code, r²SCAN single point with density of states (20 atoms, 100 k-points, 880-point k-mesh for the density of states): 40 s on 16 vCPUs (AMD EPYC)."]}}